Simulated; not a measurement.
{"formula": "Ti2GaAl6", "space_group": "C2/m", "property": "orbital make-up of the electronic states", "method": {"name": "r²SCAN, with Löwdin's projections of the states", "program": "our DFT code", "known_error": "In our tests on 61 crystals, our DFT code and VASP agreed within 0.05 eV on a centre and 1 point on a share nine times in ten, but another choice of orbitals often changes a share by 10 to 60% of itself, and typically moves a centre by 0.1 eV, or by 0.3 for an early metal's d and 0.7 for a metal's p."}, "notes": ["Our DFT code projects the states on free atoms' orbitals, made orthogonal by Löwdin's method, and our own script averages over energy, so counts and shares are approximate.", "A shell's centre is the mean energy of the middle 80% of its filled states, over all its element's atoms, and its marks are the means around their 10% and 90% points. Its count includes its share of the bonds, so a formally empty shell has one too.", "Energies are from the Fermi level, and states are counted down to −17 eV. A shell may have gaps between its marks, so its centre is a mean and needn't be a level. Weight in a distant band can pull a mark far out, and the centre too.", "Densities of states are of both spins, and are converged to about 5%, except beside narrow peaks and in dips. Those at the Fermi level are averaged over about 0.1 eV, so beside a steep edge they take in its tail.", "The rest of the states lies in shells that aren't named, such as most elements' outer s, or in no orbital, as between the atoms. Most metals' empty p shells aren't projected on, so their neighbours' counts and shares take in part of that weight."], "structure": {"cell": {"a": 12.631, "b": 3.871, "c": 6.226, "beta": 110.47}, "sites": [["Ti", "4i", 0.4459, 0, 0.6863], ["Ga", "2a", 0, 0, 0], ["Al", "4i", 0.104, 0, 0.6564], ["Al", "4i", 0.2223, 0, 0.3491], ["Al", "4i", 0.3303, 0, 0.9976]], "relaxed_in": "r²SCAN", "starting_structure": "a calculated one from the Alexandria database"}, "values": {"filled_shells": {"Ti 3d": {"electrons_per_atom": 3.1, "centre_eV": -1.6, "lower_mark_eV": -4.6, "upper_mark_eV": -0.4}, "Ga 4s": {"electrons_per_atom": 1.1, "centre_eV": -6.45, "lower_mark_eV": -9.8, "upper_mark_eV": -1.9}, "Ga 4p": {"electrons_per_atom": 2.2, "centre_eV": -3.81, "lower_mark_eV": -7.8, "upper_mark_eV": -1.2}, "Al 3p": {"electrons_per_atom": 2.2, "centre_eV": -3.93, "lower_mark_eV": -8.4, "upper_mark_eV": -0.9}}, "states_at_the_fermi_level_per_eV_per_atom": 0.34, "mean_states_per_eV_per_atom_in_ranges_from_the_fermi_level": {"−1.5 to 0 eV": 0.52, "−0.3 to 0 eV": 0.33, "0 to 0.3 eV": 0.45, "0 to 1.5 eV": 0.52}, "shares_at_the_fermi_level_percent": {"Ti 3d": 54, "Al 3p": 30, "Ga 4p": 2, "Ga 4s": 1, "the rest": 13}, "states_at_the_fermi_level_per_eV_per_atom_of_its_element": {"Ti 3d": 0.84, "Ga 4s": 0.018, "Ga 4p": 0.068, "Al 3p": 0.16}}, "ground_state": {"method": "r²SCAN", "program": "our DFT code", "energy_above_hull_meV_per_atom": 94, "magnetic_order": "none"}, "notes_on_the_results": {"notes": ["Within 1.5 eV of the Fermi level the density of states, per eV and atom and averaged over about 0.1 eV, is highest (0.77) at +0.95 eV. Within 1.5 eV of the Fermi level it is lowest (0.33) at −0.05 eV."]}, "run_times": {"this_property": ["Our DFT code, r²SCAN single point with density of states (9 atoms, 600 k-points, 3,564-point k-mesh for the density of states): 30 s on 16 vCPUs (AMD EPYC)."]}}